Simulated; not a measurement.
{"formula": "TlPd(SO4)2", "space_group": "P-1", "property": "magnetic ground state among collinear orders", "method": {"name": "r²SCAN", "program": "dft", "known_error": "On insulators without a U in our tests, it told rightly whether a magnet has a net moment or is an antiferromagnet in 124 of 135, missed measured ordered moments by 0.4 μB on average, and gave an order to 9 of 22 that really have none. Its competing phases and elements may have used any of our builds. Put on one zero, their energies agreed within 0.13 meV per atom in nine of ten, but about one magnetic run in fifty ended in another state."}, "notes": ["The moments are spins alone, and a site's is that within a sphere whose radius is about 0.4 of its atom's shortest bond.", "A label such as O2 counts that element's sites, in the structure's order.", "The values with spin–orbit coupling rest on a further run, with no atom moved and the spins started along c. All the others leave it out."], "caution": "Some of these results are doubtful; see the notes after them.", "structure": {"cell": {"a": 4.715, "b": 4.839, "c": 8.842, "alpha": 76.32, "beta": 74.77, "gamma": 61.04}, "sites": [["Tl", "1a", 0, 0, 0], ["Pd", "1h", 0.5, 0.5, 0.5], ["S", "2i", 0.2221, 0.248, 0.2923], ["O", "2i", 0.0977, 0.4815, 0.647], ["O", "2i", 0.2097, 0.9418, 0.3427], ["O", "2i", 0.2849, 0.315, 0.1203], ["O", "2i", 0.4966, 0.2375, 0.3537]], "relaxed_in": "r²SCAN", "starting_structure": "a calculated one from the Alexandria database"}, "values": {"magnetic_order": "antiferromagnetic", "kind_of_order_is_decided_in_this_method": true, "net_moment_μB_per_formula_unit": 0.0, "site_moments_μB": {"Pd": [0.62, -0.62], "O2": [0.07, -0.07]}, "with_spin_orbit": {"sizes_of_spin_moments_μB": {"Pd": 0.62}}, "without_it_on_the_same_k_points": {"sizes_of_spin_moments_μB": {"Pd": 0.62}}, "list_of_orders_from_another_structure_or_filling": [{"order": "the ground state's order (spins opposed in all of the Pd–Pd pairs at 4.72 Å, half at 4.85 Å and all at 8.84 Å)", "energy_meV_per_magnetic_atom": -2.9}, {"order": "spins opposed in all of the Pd–Pd pairs at 4.72 Å, half at 4.85 Å and none at 8.84 Å", "energy_meV_per_magnetic_atom": -2.9}, {"order": "spins opposed in none of the Pd–Pd pairs at 4.72 Å, all at 4.85 Å and none at 8.84 Å", "energy_meV_per_magnetic_atom": -2.0}, {"order": "spins opposed in none of the Pd–Pd pairs at 4.72 Å, none at 4.85 Å and all at 8.84 Å", "energy_meV_per_magnetic_atom": 0.0}, {"order": "parallel spins", "energy_meV_per_magnetic_atom": 0}]}, "ground_state": {"method": "r²SCAN", "program": "dft", "energy_above_hull_meV_per_atom": 17}, "notes_on_the_results": {"notes": ["By their coarse meshes of k-points, the list's energies can be several meV off.", "The runs in the list of orders had another structure, spin state or filling of the orbitals than the ground state, so their energies don't measure the coupling of its spins.", "The crystal's relaxation began in space group R-3 with 12 atoms in the primitive cell, and didn't keep that symmetry.", "Spins are opposed in all of the Pd–Pd pairs at 4.72 Å and in half at 4.85 Å. The spins form alternating (111) layers, 4.0 Å apart.", "This is the lowest state found from 14 collinear starts. The list's distances and energies, per Pd, are from rougher runs with fewer k-points, on one structure close to the final one. With the two compared states relaxed and with the full k-points, this state lies 2.9 meV per Pd below parallel spins.", "The starting structure's symmetry leaves electrons in a partly filled degenerate level, so strains that split it were tried too, and led to this state.", "Parallel spins gain 193 meV per Pd on leaving the crystal's symmetry, under which the electrons share a degenerate level's orbitals equally. That comes from filling some of those orbitals rather than others, together with the distortion, and mostly from the filling if the atoms hardly move. The comparison of the orders allows for it.", "Without a U, the gap in r²SCAN of a compound with moments on an open d shell can be several times too narrow."]}}